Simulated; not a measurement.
{"formula": "CaNb2O6", "space_group": "Pbcn", "property": "lattice thermal conductivity", "of": {"temperature_K": 300}, "method": {"name": "the phonons' Boltzmann equation with three-phonon, four-phonon and isotope scattering, and wave-like tunnelling between branches, on forces from r²SCAN", "program": "The DFT code, phono3py 4.13 and FourPhonon 1.3, with our own scripts for the force constants", "known_error": "In our test of r²SCAN near 300 K on 44 crystals that are bonded in three dimensions, it lay typically 13% above single crystals' measured values and 50% above polycrystals', and one in ten was off by a factor of 2."}, "notes": ["The conductivity is a mean over directions, for the perfect lattice as it is at 0 K, whether or not that survives to this temperature.", "The force constants were fitted to the forces in 40 randomly displaced supercells, with Born charges found by perturbation theory with r²SCAN.", "The strongest bonds set the cubic forces' share, which says little of a loosely held atom.", "The carriers' medians are weighted by the heat that each mode carries, and that of the free path needn't be the product of the other two. These medians follow whichever modes still carry the heat, so more scattering can raise them.", "Branches are counted from the lowest at each wavevector.", "The phonons' mesh has 147 wavevectors, and a listed mode's share of the heat is that of all its equivalent wavevectors together. The modes nearest Γ also stand for the longer waves that the mesh misses, so their shares, and those of the lowest frequencies, depend on the mesh.", "Tunnelling between branches is in the conductivity, and is left out of the shares of the heat and of the medians. Tunnelling isn't calculated again for any figure in grains, with one isotope or without four-phonon scattering.", "The grains' walls are taken to scatter every phonon.", "Wavevectors q are in the reciprocal axes of the conventional cell.", "The remaining notes are on the crystal's structure and ground state.", "In a wide-gap oxide of Ti, V, Nb, Ta, Mo or W, the gap in r²SCAN is typically 0 to 15% below the measured edge of absorption, by our tests."], "structure": {"cell": {"a": 15.001, "b": 5.783, "c": 5.218}, "sites": [["Ca", "4c", 0, 0.2224, 0.25], ["Nb", "8d", 0.1651, 0.3137, 0.7008], ["O", "8d", 0.0883, 0.0985, 0.5953], ["O", "8d", 0.0997, 0.4305, 0.9913], ["O", "8d", 0.243, 0.3599, 0.3766]], "relaxed_in": "r²SCAN", "starting_structure": "a measured one from the Crystallography Open Database"}, "values": {"conductivity_W_per_m_K": 4.0, "conductivity_by_axis_W_per_m_K": {"a": 3.1, "b": 3.0, "c": 5.8}, "isotopically_pure_conductivity_W_per_m_K": 4.0, "conductivity_in_100_nm_grains_W_per_m_K": 3.1, "lattice_thermal_diffusivity_mm2_per_s": 1.6, "isochoric_heat_capacity_MJ_per_m3_K": 2.49, "heat_carriers": {"median_free_path_nm": 19, "median_speed_km_per_s": 2.9, "median_lifetime_ps": 6.4, "percent_of_heat_capacity_that_carries_half_the_heat": 1.0}, "frequency_below_which_heat_is_carried_cm-1": {"50%": 67, "90%": 228}, "percent_of_heat_by_frequency_cm-1": {"0 to 50": 34, "50 to 100": 38, "100 to 150": 10, "150 to 200": 7, "200 to 250": 3, "250 to 300": 2, "300 to 350": 1, "over 350": 5}, "percent_of_heat_by_branch": {"1": 23, "2": 20, "3": 14, "4": 9, "5": 6, "6": 2, "7 to 108": 26}, "modes_that_carry_the_most_heat": [{"branch": 3, "at": "q = (0, 0, 1/7)", "equivalent_wavevectors": 2, "frequency_cm-1": 63, "speed_km_per_s": 6.2, "lifetime_ps": 18, "percent_of_heat": 5.3}, {"branch": 1, "at": "q = (1/3, 0, 1/7)", "equivalent_wavevectors": 4, "frequency_cm-1": 39, "speed_km_per_s": 3.2, "lifetime_ps": 32, "percent_of_heat": 3.9}, {"branch": 1, "at": "q = (0, 0, 1/7)", "equivalent_wavevectors": 2, "frequency_cm-1": 32, "speed_km_per_s": 3.5, "lifetime_ps": 29, "percent_of_heat": 2.7}, {"branch": 1, "at": "q = (1/3, 1/7, 0)", "equivalent_wavevectors": 4, "frequency_cm-1": 34, "speed_km_per_s": 3.0, "lifetime_ps": 26, "percent_of_heat": 2.7}, {"branch": 2, "at": "q = (1/3, 1/7, 1/7)", "equivalent_wavevectors": 8, "frequency_cm-1": 48, "speed_km_per_s": 3.2, "lifetime_ps": 12, "percent_of_heat": 2.6}, {"branch": 1, "at": "q = (0, 1/7, 1/7)", "equivalent_wavevectors": 4, "frequency_cm-1": 41, "speed_km_per_s": 3.4, "lifetime_ps": 18, "percent_of_heat": 2.5}, {"branch": 2, "at": "q = (0, 1/7, 0)", "equivalent_wavevectors": 2, "frequency_cm-1": 29, "speed_km_per_s": 3.4, "lifetime_ps": 33, "percent_of_heat": 2.5}, {"branch": 2, "at": "q = (1/3, 0, 0)", "equivalent_wavevectors": 2, "frequency_cm-1": 29, "speed_km_per_s": 3.7, "lifetime_ps": 27, "percent_of_heat": 2.2}], "heat_capacity_weighted_anharmonic_linewidth_percent_of_frequency": 2.0, "cubic_forces_at_classical_thermal_displacements_percent_of_harmonic": 15, "four_phonon_percent_of_heat_carrying_phonons_scattering": 7, "tunnelling_percent_of_conductivity": 14}, "ground_state": {"method": "r²SCAN", "program": "dft", "energy_above_hull_meV_per_atom": 0, "magnetic_order": "none"}, "notes_on_the_results": {"notes": ["The conductivity would be 6% higher without four-phonon scattering, and unchanged in the relaxation-time approximation.", "Our own correction for the longest sound waves, which phono3py's mesh samples poorly, gives 14% of the conductivity.", "A separate calculation of its harmonic spectrum, by frozen waves, found no imaginary mode at its own wavevectors."]}, "run_times": {"this_property": ["Drawing of randomly displaced supercells: 3 s on 4 vCPUs (AMD EPYC).", "r²SCAN single point, 44 runs: from 8 s (108 atoms, 2 k-points) to 57 s (180 atoms, 6 k-points) on 16 vCPUs (AMD EPYC), summing to 16 min.", "r²SCAN DFPT permittivity and Born charges with their ground state (36 atoms, 24 k-points, further k-points of its own for the field's response): 29 s on 16 vCPUs (AMD EPYC).", "phono3py and FourPhonon, phonon Boltzmann transport with three-phonon scattering and randomly sampled four-phonon processes, after a fit of force constants to given forces (36 atoms, 147 three-phonon q-points): 6.9 min on 16 vCPUs (Intel Xeon).", "Together these used 6.3 vCPU-hours."]}}